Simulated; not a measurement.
{"formula": "Hg3SiSe2F6", "space_group": "P-3m1", "property": "Bader charges", "method": {"name": "r²SCAN+rVV10, with Bader's analysis of the density", "program": "our DFT code", "known_error": "In our tests on over 100 crystals, our DFT code's and VASP's mean charges of an element differed by 0.01 e in the median, and by about 0.3 e at most, in perchlorates, where our DFT code's match a calculation with all the electrons."}, "notes": ["A Bader charge is not an oxidation state: in a salt it's usually smaller, and in an alloy it also counts how the atoms share the space.", "Our own script averages the atoms' charges, and gives any maximum of the density on a bond between two like atoms of a non-metal or metalloid to those atoms.", "The values leave out spin–orbit coupling.", "The remaining notes are on the crystal's structure and ground state.", "The gap of a halide in r²SCAN+rVV10 is typically 25 to 35% too narrow, by our tests."], "structure": {"cell": {"a": 7.387, "c": 4.465}, "sites": [["Hg", "3e", 0.5, 0, 0], ["Si", "1b", 0, 0, 0.5], ["Se", "2d", "1/3", "2/3", 0.282], ["F", "6i", 0.109, 0.891, 0.2837]], "relaxed_in": "r²SCAN+rVV10", "starting_structure": "a calculated one, made by putting other elements into a structure from the Materials Project or the Crystallography Open Database and relaxing it with the learned potential PET-OMat"}, "values": {"mean_charges_e": {"Hg": 0.64, "Si": 3.41, "Se": -0.06, "F": -0.87}, "mean_basin_volumes_Å3": {"Hg": 25.6, "Si": 2.3, "Se": 25.4, "F": 13.5}}, "ground_state": {"method": "r²SCAN+rVV10", "program": "our DFT code", "energy_above_hull_meV_per_atom": 84, "magnetic_order": "none"}, "notes_on_the_results": {"notes": ["The remaining notes are on the crystal's structure and ground state.", "The crystal lies 84 meV per atom above another structure of this formula, one from our own calculations in space group P-3m1 too but with its atoms arranged differently."]}, "run_times": {"this_property": ["Our DFT code, r²SCAN+rVV10 single point with Bader charges (12 atoms, 243 k-points): 51 s on 4 vCPUs (Intel Xeon)."]}}